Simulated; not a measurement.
{"formula": "Zr2Ga2Al", "space_group": "P4/mbm", "property": "plasma frequency and Fermi velocity", "method": {"name": "r²SCAN", "program": "The DFT code and BoltzTraP2 26.3.1", "known_error": "In our tests on 28 metals, its plasma frequencies missed the measured ones by 13% in the median and were mostly too high, most of all in the magnets Fe and FeSn, at 1.7 and 2.6 times the measured."}, "notes": ["BoltzTraP2 interpolated the bands from 288 irreducible k-points. The sums over the Fermi surface are at 300 K, without spin–orbit coupling. The plasma frequency is Drude's, unscreened. All electrons are taken to have one mean free path λ, which isn't calculated. Correlations that make electrons heavier are left out."], "caution": "The crystal's structure or ground state is in some doubt; see the notes after the results.", "structure": {"cell": {"a": 6.72, "c": 4.049}, "sites": [["Zr", "4g", 0.177, 0.677, 0], ["Ga", "4h", 0.3721, 0.8721, 0.5], ["Al", "2b", 0, 0, 0.5]], "relaxed_in": "r²SCAN", "starting_structure": "a calculated one from the Alexandria database"}, "values": {"plasma_frequency_eV": 2.88, "rms_fermi_velocity_1e5_m_per_s": 4.33, "resistivity_times_mean_free_path_1e-16_ohm_m2": 26.1, "lowest_plasma_frequency_eV": 2.33, "highest_plasma_frequency_eV": 3.75, "resistivity_times_mean_free_path_along_best_axis_1e-16_ohm_m2": 14.7, "resistivity_times_mean_free_path_along_worst_axis_1e-16_ohm_m2": 42.7}, "ground_state": {"method": "r²SCAN", "program": "dft", "energy_above_hull_meV_per_atom": 39, "magnetic_order": "none"}, "notes_on_the_results": {"notes": ["The plasma frequency is 2.33 eV in the ab plane and 3.75 along c, with a root mean square of 2.88. On their own k-mesh, these sums have 0.31 states per eV and atom at the Fermi level.", "The resistivity times λ is 42.7 × 10⁻¹⁶ Ω m² in the ab plane and 14.7 along c, with a harmonic mean of 26.1.", "The remaining notes are on the crystal's structure and ground state.", "The crystal lies 39 meV per atom above another structure of this formula, one built by analogy with a form of Hf₂Ga₂Al, in space group Fdd2."]}, "run_times": {"this_property": ["r²SCAN single point with band energies (10 atoms, 224 k-points, bands at 54 k-points): 12 s on 4 vCPUs (Intel Xeon).", "r²SCAN single point with band energies, 4 runs (10 atoms, 224 k-points): from 6 s to 17 s (both of those: bands at 320 k-points) on 16 vCPUs, summing to 49 s.", "BoltzTraP2, band interpolation and Boltzmann transport, 3 runs (10 atoms, 5 bands): from 3 s (54 irreducible k-points) to 3 s (288 irreducible k-points) on 4 vCPUs (AMD EPYC), summing to 9 s.", "Together these used 14 vCPU-minutes."]}}